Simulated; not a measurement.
{"formula": "Ca3V2O8", "space_group": "R-3m", "property": "lattice thermal conductivity", "of": {"temperature_K": 300}, "method": {"name": "harmonic phonons by finite displacements in r²SCAN", "program": "Our DFT code for the forces and phonopy 4.13 for the interpolation, with our own scripts for the force constants and sums", "known_error": "In our tests of r²SCAN, 11 of 136 crystals with a measured structure had an imaginary mode, and in 7 crystals whose lowest mode was at 20i to 73i cm⁻¹, VASP's lay within 9 cm⁻¹ of it."}, "notes": ["Wavevectors q are in the reciprocal axes of the conventional cell.", "The remaining notes are on the crystal's structure and ground state.", "In our tests on thirteen oxides of pentavalent V, the gap in r²SCAN was from 13% narrower than the measured one to 30% wider, and more often wider."], "caution": "Some of these results are doubtful; see the notes after them.", "structure": {"cell": {"a": 5.523, "c": 18.821}, "sites": [["Ca", "3a", 0, 0, 0], ["Ca", "6c", 0, 0, 0.1962], ["V", "6c", 0, 0, 0.4038], ["O", "6c", 0, 0, 0.3145], ["O", "18h", 0.1642, 0.8358, 0.1005]], "relaxed_in": "r²SCAN", "starting_structure": "a calculated one from the Materials Project"}, "values": {"conductivity_W_per_m_K": null}, "ground_state": {"method": "r²SCAN", "program": "our DFT code", "energy_above_hull_meV_per_atom": 2, "magnetic_order": "none"}, "notes_on_the_results": {"notes": ["No conductivity was calculated, since the Boltzmann equation needs every phonon to be real.", "There are imaginary modes at 4 of the 4 wavevectors that were calculated. The lowest calculated mode is 121i cm⁻¹ at q = (0, 0, 3/2). It has 100% of its kinetic energy on O, and moves the atoms mostly perpendicular to c. O moves furthest. So the crystal would distort at 0 K, unless zero-point motion prevents it. Heat can make such a structure stable, which harmonic phonons can't show."]}, "run_times": {"this_property": ["Our DFT code, r²SCAN single point, 45 runs: from 8 s (13 atoms, 4×4×4 k-mesh) to 31 s (26 atoms, 32 k-points) on 4 vCPUs (AMD EPYC), summing to 17 min.", "Our DFT code, r²SCAN DFPT permittivity and Born charges with their ground state (13 atoms, 4×4×4 k-mesh, further k-points of its own for the field's response): 8 s on 16 vCPUs (AMD EPYC).", "phonopy, phonon spectrum and thermal properties from given force constants (13 atoms): 4 s on 4 vCPUs (AMD EPYC).", "phonopy, phonon density of states from given force constants (13 atoms): 3 s on 4 vCPUs (AMD EPYC).", "Together these used 70 vCPU-minutes."]}}